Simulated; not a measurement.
{"formula": "La4Si4I3", "space_group": "C2/m", "property": "band gap", "method": {"name": "HSE06, without phonons or spin–orbit coupling, but for the values that name the coupling", "program": "dft", "known_error": "In our tests HSE06 closed several narrow gaps, of up to 0.3 eV, and an optical one of 0.75 eV. A zero can also be false where the real crystal has a lower symmetry."}, "notes": ["The calculation keeps the crystal's symmetry, so it could miss a gap that needs orbitals or charges to order, or atoms to pair."], "structure": {"cell": {"a": 24.465, "b": 4.26, "c": 12.574, "beta": 97.72}, "sites": [["La", "4i", 0.0042, 0, 0.1662], ["La", "4i", 0.1386, 0, 0.7088], ["La", "4i", 0.1442, 0, 0.023], ["La", "4i", 0.4255, 0, 0.5544], ["Si", "4i", 0.0233, 0, 0.591], ["Si", "4i", 0.4043, 0, 0.141], ["Si", "4i", 0.4493, 0, 0.9849], ["Si", "4i", 0.4572, 0, 0.318], ["I", "4i", 0.1333, 0, 0.2899], ["I", "4i", 0.2571, 0, 0.8692], ["I", "4i", 0.2987, 0, 0.4264]], "relaxed_in": "r²SCAN+rVV10", "starting_structure": "a calculated one from the Materials Project"}, "values": {"band_gap_eV": 0.0, "band_gap_with_spin_orbit_eV": 0.0}, "ground_state": {"method": "r²SCAN+rVV10", "program": "dft", "energy_above_hull_meV_per_atom": 0, "band_gap_eV": 0.0, "band_gap_with_spin_orbit_eV": 0.0, "magnetic_order": "none"}, "notes_on_the_results": {"notes": ["When HSE06 is made self-consistent with spin–orbit coupling, there is still no gap."]}, "run_times": {"this_property": ["HSE06 single point with band energies (22 atoms, 24 k-points, bands at 6 k-points): 53 s on 32 vCPUs (AMD EPYC).", "r²SCAN+SOC single point with band energies (22 atoms, 40 k-points, with a search for the band edges over many further k-points): 2.5 min on 16 vCPUs (AMD EPYC).", "HSE06+SOC single point with band energies (22 atoms, 24 k-points, bands at 2 k-points): 21 min on 8 vCPUs (AMD EPYC).", "r²SCAN single point (22 atoms, 20 k-points): 25 s on 4 vCPUs (AMD EPYC).", "r²SCAN single point (22 atoms, 144 k-points): 34 s on 16 vCPUs (AMD EPYC).", "r²SCAN single point with band energies (22 atoms, 80 k-points, bands at 96 k-points): 72 s on 16 vCPUs (Intel Xeon).", "Together these used 4.4 vCPU-hours."]}}